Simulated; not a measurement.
{"formula": "Y4Hf3O12", "space_group": "P-1", "property": "point defect", "of": {"defect": "interstitial H"}, "method": {"name": "r²SCAN supercell at one k-point, searched from several starting structures in PBEsol, corrected for its size, and set against HSE06's band edges", "program": "VASP 6.6.1, with our DFT code for the band edges and the permittivity, and pydefect 0.10.1 for the correction", "known_error": "Hydrogen's levels were 0.07 eV from measured ones on average in eight semiconductors, though in wide gaps it came out deep where a shallow state is also seen; formation energies were 0.5 eV off for Schottky and Frenkel pairs, nearly all in halides, and a like calculation of neutral oxygen vacancies was 0.8 eV off."}, "notes": ["Charges from +1 to −1 were calculated, in a supercell of 114 atoms whose images lie 9.7 Å apart. There, at one mean-value k-point, away from Γ, VASP relaxed eleven defect structures with PBEsol, and then, with r²SCAN, the best at each charge that the defect held. A relaxation stops, often at its first step in the second functional, once it is predicted to gain under 4 meV more in the first or 8 meV in the second, and that gain is counted. One that runs out of steps may have up to 50 meV left. The size correction (after Kumagai and Oba) uses a static permittivity of 17 to 21 by axis.", "Only its likeliest places were calculated, so a lower one may have been missed. Only the nearest neighbours are listed, so longer bonds may be left out. HSE06 often makes so wide a gap too narrow, by a few tenths of an eV or, in the widest, by over 2 eV, so levels may lie further from one edge or both than is given, and one just inside the true gap may be missed. The edges' error also passes into the formation energies of charged states, and of those with a shallow or localised carrier.", "The remaining notes are on the crystal's structure and ground state.", "The gap in r²SCAN is typically 20 to 30% too narrow, by our tests."], "caution": "Some of these results are doubtful; see the notes after them.", "structure": {"cell": {"a": 6.336, "b": 6.432, "c": 12.714, "alpha": 99.26, "beta": 99.21, "gamma": 99.31}, "sites": [["Y", "2i", 0.1139, 0.1332, 0.4016], ["Y", "2i", 0.1909, 0.3888, 0.6822], ["Y", "2i", 0.2045, 0.3902, 0.1815], ["Y", "2i", 0.358, 0.6951, 0.9483], ["Hf", "2i", 0.1073, 0.1426, 0.9055], ["Hf", "2i", 0.3525, 0.6708, 0.4476], ["Hf", "2i", 0.4911, 0.9929, 0.7467], ["O", "2i", 0.0647, 0.8337, 0.9622], ["O", "2i", 0.0698, 0.4129, 0.8426], ["O", "2i", 0.0916, 0.8182, 0.4615], ["O", "2i", 0.0952, 0.4338, 0.343], ["O", "2i", 0.1796, 0.0545, 0.7165], ["O", "2i", 0.1851, 0.0328, 0.2039], ["O", "2i", 0.3132, 0.402, 0.028], ["O", "2i", 0.3287, 0.423, 0.534], ["O", "2i", 0.4223, 0.076, 0.9046], ["O", "2i", 0.4263, 0.7005, 0.2944], ["O", "2i", 0.4273, 0.6835, 0.7783], ["O", "2i", 0.476, 0.1161, 0.4106]], "relaxed_in": "r²SCAN", "starting_structure": "a guess, made by putting other elements into another crystal's structure, and relaxing or resizing it with learned potentials"}, "values": {"host_band_gap_eV": 6.12, "stable_charges": [1, -1], "transition_levels": [{"charges": "+1/-1", "above_valence_band_eV": 3.5, "below_conduction_band_eV": 2.62}], "formation_energy_with_fermi_level_at_valence_band_top_eV": {"+1": -1.94, "-1": 5.06}, "formation_energy_with_fermi_level_in_mid_gap_eV": 1.12, "growth_for_these_energies": {"favours_the_defect": "most", "chemical_potentials_from_elements_at_0_K_eV": {"H": -0.71}, "in_equilibrium_with": ["H₂ gas at 1000 K and 1 bar"]}}, "ground_state": {"method": "r²SCAN", "program": "our DFT code", "energy_above_hull_meV_per_atom": 10, "magnetic_order": "none"}, "notes_on_the_results": {"notes": ["Aligned by the mean electrostatic potential, HSE06's valence-band top lies 0.73 eV below r²SCAN's, and its conduction-band bottom 0.34 eV above r²SCAN's, whose gap is 5.05 eV with the supercell's settings. These values leave out spin–orbit coupling, which hardly changes the ground state's gap. Unless it is said below, a deep level stays put while those edges move, so its depth changes by that edge's shift.", "The level (+1/−1) takes more than one electron at once (negative U), and there the charge 0 lies 1.35 eV higher with its electron self-trapped (and its self-interaction taken out).", "At a charge of +1, it has 1 O at 0.98 Å. At a charge of −1, it has 1 Hf at 2.05 Å, 2 Y at 2.23 to 2.29 Å and 3 O at 2.36 to 2.41 Å.", "These further numbers aren't settled. The distortion that traps the electron costs 2.94 eV, so that its light would peak at 1.91 eV.", "With the Fermi level at the valence-band top, the formation energy is 2.91 eV at a charge of 0. By these runs that charge is never stable.", "H₂ is taken as no richer than at 1000 K and 1 bar, and all else is at 0 K. Steam and hydrogen's other gaseous compounds are counted only as solids at 0 K, so in a crystal that hydrogen reduces easily the true formation energy is higher. With the Fermi level less than 1.94 eV above the valence-band top, or less than 1.06 eV below the conduction-band bottom, its energy is below zero, so it would form until it had pushed the Fermi level back.", "The remaining notes are on the crystal's structure and ground state.", "The crystal lies 10 meV per atom above another structure of this formula, one from our own calculations in space group P-1 too but with its atoms arranged differently."]}, "run_times": {"this_property": ["Our DFT code, r²SCAN single point (38 atoms, 24 k-points): 10 s on 16 vCPUs (AMD EPYC).", "Our DFT code, HSE06 single point with band energies (38 atoms, 12 k-points, bands at 6 k-points): 7.8 min on 16 vCPUs (AMD EPYC).", "Our DFT code, r²SCAN single point with band energies (38 atoms, 50 k-points, bands at 4 k-points): 20 s on 16 vCPUs (Intel Xeon).", "Our DFT code, r²SCAN DFPT Γ-point phonons, permittivity and Born charges with their ground state (38 atoms, 24 k-points, further k-points of its own for the field's response): 3.6 min on 16 vCPUs (AMD EPYC).", "pydefect, finite-size charge corrections, 19 runs: 2 to 4 s each on 4 vCPUs (AMD EPYC), summing to 52 s.", "Its runs, timed or not, include those on the perfect crystal, and any on an element, but not those behind its hull of competing phases."]}}